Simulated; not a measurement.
{"formula": "Ba4CaTi5O15", "space_group": "P4/mmm", "property": "phonon spectrum", "method": {"name": "harmonic phonons by finite displacements in r²SCAN", "program": "Our DFT code for the forces and phonopy 4.13 for the interpolation, with our own scripts for the force constants and sums", "known_error": "In our tests of r²SCAN, 11 of 136 crystals with a measured structure had an imaginary mode, and in 7 crystals whose lowest mode was at 20i to 73i cm⁻¹, VASP's lay within 9 cm⁻¹ of it."}, "notes": ["The force constants are from frozen waves at 6 distinct wavevectors, on a superlattice that is at least 7 Å across.", "The LO–TO splitting is from Born charges and ε∞ found by perturbation theory in our DFT code with r²SCAN.", "The optical frequencies at Γ are without the shift of the longitudinal modes.", "The zone's boundary is listed only where a wave doubles the cell.", "The dispersion's lines are in the reciprocal axes of the conventional cell, and run from Γ up to the wave that doubles the primitive cell. A point with * is interpolated, which is least sure for the lowest branches, and can make a real mode imaginary. At ζ = 0 the longitudinal modes have their shift for that direction. On a superlattice under 10 Å across, a low mode with * can be off by half or more, as one was in our test of HfVGe. A mode with * that lies below the lowest calculated one may be the interpolation's own error.", "A negative frequency is an imaginary one.", "The remaining notes are on the crystal's structure and ground state.", "The gap in r²SCAN is typically 20 to 30% too narrow, by our tests."], "caution": "Some of these results are doubtful; see the notes after them.", "structure": {"cell": {"a": 3.967, "c": 19.827}, "sites": [["Ba", "2g", 0, 0, 0.196], ["Ba", "2g", 0, 0, 0.3988], ["Ca", "1a", 0, 0, 0], ["Ti", "1d", 0.5, 0.5, 0.5], ["Ti", "2h", 0.5, 0.5, 0.095], ["Ti", "2h", 0.5, 0.5, 0.2975], ["O", "1c", 0.5, 0.5, 0], ["O", "2e", 0, 0.5, 0.5], ["O", "2h", 0.5, 0.5, 0.1966], ["O", "2h", 0.5, 0.5, 0.3988], ["O", "4i", 0, 0.5, 0.0925], ["O", "4i", 0, 0.5, 0.2974]], "relaxed_in": "r²SCAN", "starting_structure": "a calculated one from the Materials Project"}, "values": {"has_imaginary_modes": true, "most_imaginary_frequency_cm-1": -197, "most_imaginary_at": "Γ", "highest_frequency_cm-1": 872, "optical_frequencies_at_gamma_cm-1": [-197, -193, -193, -181, -181, -174, -174, -164, -164, -116, -116, 71, 71, 78, 78, 88, 88, 103, 110, 110, 112, 145, 145, 149, 163, 167, 167, 179, 185, 185, 190, 190, 200, 200, 206, 217, 243, 243, 264, 267, 275, 287, 303, 307, 307, 311, 311, 318, 329, 334, 334, 343, 343, 454, 454, 461, 461, 476, 476, 476, 476, 477, 486, 489, 500, 500, 526, 538, 647, 652, 660, 844], "highest_longitudinal_frequency_at_gamma_cm-1": 872, "frequencies_at_zone_boundary_cm-1": {"Z": [-190, -190, -186, -186, -170, -170, -165, -165, -116, -116, 37, 37, 42, 42, 59, 62, 87, 87, 96, 96, 106, 106, 132, 143, 145, 145, 166, 167, 167, 179, 185, 185, 186, 190, 190, 200, 200, 238, 243, 243, 251, 267, 278, 286, 304, 304, 304, 317, 319, 319, 327, 327, 329, 346, 346, 452, 452, 466, 466, 466, 469, 469, 472, 480, 480, 500, 500, 507, 512, 543, 646, 651, 656, 660, 872], "X": [-167, -152, -142, -141, -134, -87, 19, 69, 87, 87, 109, 110, 110, 111, 112, 112, 112, 113, 114, 114, 114, 158, 164, 187, 225, 231, 232, 240, 251, 254, 257, 260, 263, 273, 273, 276, 280, 287, 297, 302, 313, 319, 320, 330, 336, 344, 350, 354, 359, 388, 390, 393, 393, 406, 408, 438, 439, 439, 440, 443, 444, 447, 464, 482, 487, 493, 505, 519, 527, 540, 682, 703, 710, 723, 808], "R": [-150, -147, -137, -135, -124, -88, 19, 66, 69, 87, 102, 110, 111, 112, 112, 112, 112, 113, 114, 114, 114, 164, 173, 178, 196, 219, 225, 230, 237, 256, 261, 261, 263, 270, 278, 279, 282, 296, 299, 306, 313, 319, 320, 348, 350, 354, 356, 359, 359, 361, 364, 378, 413, 415, 421, 422, 426, 440, 443, 444, 445, 459, 464, 476, 483, 505, 505, 510, 531, 539, 685, 696, 716, 722, 808], "M": [-147, -63, -63, 59, 76, 76, 76, 99, 117, 117, 118, 119, 122, 122, 131, 131, 133, 134, 136, 136, 192, 194, 199, 204, 204, 204, 208, 239, 239, 249, 249, 290, 290, 343, 343, 346, 353, 359, 378, 378, 379, 381, 381, 382, 387, 393, 402, 402, 403, 405, 405, 419, 435, 436, 436, 436, 438, 438, 440, 440, 447, 447, 454, 454, 455, 466, 467, 467, 478, 485, 739, 751, 755, 763, 827], "A": [-112, -63, -63, 59, 76, 76, 76, 82, 100, 114, 116, 116, 124, 124, 127, 127, 129, 129, 136, 137, 137, 192, 199, 208, 211, 211, 221, 221, 270, 270, 279, 279, 290, 299, 348, 348, 357, 367, 367, 370, 375, 382, 390, 393, 393, 393, 394, 394, 402, 406, 406, 419, 434, 435, 435, 436, 439, 439, 440, 444, 446, 446, 451, 454, 454, 466, 466, 468, 478, 485, 740, 747, 758, 762, 827]}, "dispersion_cm-1": {"(ζ, 0, 0)": {"ζ = 0": [-197, -193, -181, -181, -174, -174, -164, -164, -116, -116, 0, 0, 0, 71, 71, 78, 78, 86, 88, 103, 110, 110, 112, 145, 145, 149, 163, 167, 167, 179, 180, 185, 190, 190, 200, 200, 206, 217, 241, 243, 264, 267, 275, 287, 303, 306, 307, 311, 311, 318, 329, 334, 334, 343, 343, 454, 454, 461, 461, 466, 476, 476, 476, 477, 485, 486, 489, 500, 526, 538, 647, 652, 660, 697, 844], "ζ = 1/24*": [-198, -192, -180, -174, -173, -163, -163, -154, -115, -105, 16, 16, 28, 73, 73, 79, 80, 86, 88, 106, 110, 110, 114, 145, 145, 151, 163, 168, 169, 181, 181, 185, 192, 192, 202, 203, 207, 218, 239, 244, 264, 267, 275, 287, 302, 308, 308, 312, 314, 314, 323, 335, 338, 343, 348, 454, 454, 460, 461, 467, 474, 476, 476, 479, 484, 486, 489, 500, 525, 538, 648, 653, 662, 697, 842], "ζ = 1/4*": [-184, -171, -160, -155, -147, -99, -43, 70, 83, 85, 85, 88, 98, 104, 104, 105, 113, 114, 120, 123, 126, 136, 157, 171, 193, 197, 204, 213, 217, 220, 222, 231, 240, 242, 248, 251, 255, 257, 268, 272, 275, 279, 284, 288, 305, 311, 314, 324, 325, 342, 347, 347, 350, 392, 393, 435, 442, 459, 460, 461, 461, 462, 472, 486, 493, 495, 501, 502, 506, 520, 678, 679, 683, 702, 812], "ζ = 1/2": [-167, -152, -142, -141, -134, -87, 19, 69, 87, 87, 109, 110, 110, 111, 112, 112, 112, 113, 114, 114, 114, 158, 164, 187, 225, 231, 232, 240, 251, 254, 257, 260, 263, 273, 273, 276, 280, 287, 297, 302, 313, 319, 320, 330, 336, 344, 350, 354, 359, 388, 390, 393, 393, 406, 408, 438, 439, 439, 440, 443, 444, 447, 464, 482, 487, 493, 505, 519, 527, 540, 682, 703, 710, 723, 808]}, "(ζ, ζ, 0)": {"ζ = 0": [-197, -193, -181, -181, -174, -174, -164, -164, -116, -116, 0, 0, 0, 71, 71, 78, 78, 86, 88, 103, 110, 110, 112, 145, 145, 149, 163, 167, 167, 179, 180, 185, 190, 190, 200, 200, 206, 217, 241, 243, 264, 267, 275, 287, 303, 306, 307, 311, 311, 318, 329, 334, 334, 343, 343, 454, 454, 461, 461, 466, 476, 476, 476, 477, 485, 486, 489, 500, 526, 538, 647, 652, 660, 697, 844], "ζ = 1/24*": [-199, -188, -175, -172, -167, -158, -156, -151, -104, -104, 21, 23, 40, 74, 76, 80, 80, 85, 92, 108, 109, 111, 116, 144, 147, 152, 163, 169, 172, 181, 183, 187, 193, 194, 203, 206, 208, 218, 239, 243, 265, 267, 276, 287, 300, 308, 309, 312, 312, 316, 320, 334, 342, 343, 353, 453, 454, 460, 461, 467, 473, 476, 476, 480, 482, 487, 489, 500, 525, 537, 648, 654, 663, 696, 840], "ζ = 1/4*": [-168, -50, 31, 90, 91, 99, 99, 102, 106, 107, 109, 110, 111, 113, 124, 124, 125, 130, 179, 184, 200, 203, 204, 212, 213, 223, 229, 237, 244, 245, 247, 247, 249, 251, 257, 261, 267, 272, 278, 280, 283, 287, 289, 314, 331, 341, 343, 353, 354, 364, 366, 368, 372, 395, 407, 437, 443, 445, 449, 450, 457, 463, 465, 484, 485, 489, 489, 499, 502, 504, 686, 695, 700, 712, 808], "ζ = 1/2": [-147, -63, -63, 59, 76, 76, 76, 99, 117, 117, 118, 119, 122, 122, 131, 131, 133, 134, 136, 136, 192, 194, 199, 204, 204, 204, 208, 239, 239, 249, 249, 290, 290, 343, 343, 346, 353, 359, 378, 378, 379, 381, 381, 382, 387, 393, 402, 402, 403, 405, 405, 419, 435, 436, 436, 436, 438, 438, 440, 440, 447, 447, 454, 454, 455, 466, 467, 467, 478, 485, 739, 751, 755, 763, 827]}, "(0, 0, ζ)": {"ζ = 0": [-193, -193, -181, -181, -174, -174, -164, -164, -116, -116, 0, 0, 0, 71, 71, 78, 78, 88, 88, 103, 110, 110, 111, 145, 145, 149, 161, 167, 167, 178, 185, 185, 190, 190, 200, 200, 202, 217, 243, 243, 264, 267, 275, 287, 303, 307, 307, 311, 311, 318, 329, 334, 334, 343, 343, 454, 454, 461, 461, 462, 476, 476, 476, 476, 485, 489, 500, 500, 526, 538, 647, 651, 655, 660, 872], "ζ = 1/4*": [-192, -192, -183, -183, -172, -172, -164, -164, -116, -116, 20, 20, 31, 58, 58, 86, 86, 86, 91, 91, 108, 108, 124, 145, 145, 147, 163, 167, 167, 179, 185, 185, 190, 190, 193, 200, 200, 228, 243, 243, 258, 267, 277, 286, 304, 305, 305, 315, 315, 318, 329, 331, 331, 345, 345, 453, 453, 463, 463, 464, 473, 473, 477, 479, 479, 498, 500, 500, 520, 541, 646, 651, 655, 660, 872], "ζ = 1/2": [-190, -190, -186, -186, -170, -170, -165, -165, -116, -116, 37, 37, 42, 42, 59, 62, 87, 87, 96, 96, 106, 106, 132, 143, 145, 145, 166, 167, 167, 179, 185, 185, 186, 190, 190, 200, 200, 238, 243, 243, 251, 267, 278, 286, 304, 304, 304, 317, 319, 319, 327, 327, 329, 346, 346, 452, 452, 466, 466, 466, 469, 469, 472, 480, 480, 500, 500, 507, 512, 543, 646, 651, 656, 660, 872]}}, "density_of_states": {"bin_width_cm-1": 50, "percent_of_modes": [1, 6, 15, 5, 11, 10, 8, 8, 8, 11, 3, 0, 0, 2, 3, 0, 1, 0], "percent_imaginary": 5.7}, "mean_frequency_cm-1": null, "zero_point_energy_meV_per_atom": null, "vibrational_entropy_J_per_K_mol_atoms": null, "isochoric_heat_capacity_J_per_K_mol_atoms": null}, "ground_state": {"method": "r²SCAN", "program": "our DFT code", "energy_above_hull_meV_per_atom": 22, "magnetic_order": "none"}, "notes_on_the_results": {"notes": ["There are imaginary modes at 6 of the 6 wavevectors that were calculated. The lowest calculated mode is 197i cm⁻¹ at Γ. It has 56% of its kinetic energy on O and 42% on Ti, and moves the atoms mostly along c. O moves furthest. So the crystal would distort at 0 K, unless zero-point motion prevents it. Heat can make such a structure stable, which harmonic phonons can't show.", "The sums over the modes don't count as values, since they need every mode to be real. With every imaginary mode, which is 5.7% of all, taken as a real one of the same size, the sums over the zone give a mean frequency of 304 cm⁻¹, a zero-point energy of 56.5 meV per atom, and at 298 K an entropy of 23.0 and a heat capacity of 20.4 J/(K·mol of atoms). The lowest gap in the spectrum runs from 543 to 646 cm⁻¹."]}, "run_times": {"this_property": ["Our DFT code, r²SCAN single point (25 atoms, 128 k-points): 36 s on 4 vCPUs (AMD EPYC).", "Our DFT code, r²SCAN single point, 76 runs: from 22 s (25 atoms, 128 k-points) to 84 s (50 atoms, 64 k-points) on 16 vCPUs, summing to 57 min.", "Our DFT code, r²SCAN DFPT permittivity and Born charges with their ground state (25 atoms, 50 k-points, further k-points of its own for the field's response): 26 s on 16 vCPUs (AMD EPYC).", "phonopy, phonon spectrum and thermal properties from given force constants (25 atoms): 10 s on 4 vCPUs (Intel Xeon).", "phonopy, phonon density of states from given force constants (25 atoms): 2 s on 4 vCPUs (Intel Xeon).", "phonopy, phonon dispersion from given force constants (25 atoms): 2 s on 4 vCPUs (Intel Xeon).", "Together these used 15 vCPU-hours."]}}